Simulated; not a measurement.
{"material": "SiH on GaSe", "family": "stacked monolayers of unlike semiconductors", "design": {"first": "GaSe", "second": "SiH"}, "what": "The band offsets of one monolayer on another. The barrier for an electron is the second sheet's conduction edge less the first's, and for a hole the first's valence edge less the second's. Where a sheet's two faces are of different elements, the one named last faces the other sheet. A polar sheet's free structure may be given either way up. No sheet's stability was tested. Structures are Cartesian, in Å.", "method": "Each free sheet is relaxed in r²SCAN+rVV10 within its structure type, after a rough relaxation in PBEsol. Its band edges against the vacuum are HSE06's, with r²SCAN's shift by spin–orbit coupling. A slightly strained common cell, relaxed in r²SCAN+rVV10, adds the dipole that joining makes. It stands for a twisted or incommensurate stack, on which the spacing and binding depend. The sheets' mixing of states and screening of each other are left out, as are excitons, and an alloy is one ordered cell. All is in VASP, without spin polarisation.", "check_against_measurements": {"summary": "No barrier for electrons was scored against a measurement in this family. Five between dichalcogenides of Mo, W or Pt were missed by 0.07 eV on average (Baranowski 2017, Li 2021, Catanzaro 2023, Zhao 2024, Zhang 2025). The one that was found for another sheet, from MoS₂ into BN, is converted from two measurements for holes that disagree (Xing 2020, Huberich 2026), and the calculation is 1.3 eV under their mean. The barrier for holes failed its check, mostly through doubtful measurements that it missed by up to 2.8 eV, as from WSe₂ into SnS₂ (Zribi 2019). It was 0.4 to 0.5 eV too small into BN from three dichalcogenides (Ulstrup 2019, Sushko 2020, Magorrian 2022), and 0.4 too large from MoSe₂ into PbI₂ (Xiao 2020). From WS₂ into GaS it is 0.97 eV, against 0.58 for stoichiometric GaS and 0.92 for a sulphur-poor film (Lu 2021). The least change below is a guess from those misses. No binding energy was checked.", "properties": {"barrier for electrons": {"bar": "unchecked", "least_change_taken_as_resolved": "0.6 eV"}}, "failed": {"barrier for holes": "an error in a change of 1.12 eV, against a bar of 0.35 and 1.07 for predicting no change, mostly through three doubtful measurements among nine"}}, "first": {"name": "GaSe", "formula": "GaSe", "structure_type": "like GaSe, with pairs of bonded cations", "edges_against_the_facing_vacuum_eV": {"r2SCAN": {"valence": -6.069, "conduction": -3.491}, "HSE06": {"valence": -6.356, "conduction": -3.353}, "HSE06_with_spin_orbit_shift": {"valence": -6.333, "conduction": -3.35}}, "edges_in_this_cell's_zone": ["0.28 Å⁻¹ from Γ", "Γ"], "gap_eV": 2.983, "least_direct_gap_eV": 3.05, "vacuum_rise_from_far_to_facing_side_eV": 0.0, "before_relaxing": {"symbols": ["Se", "Ga", "Ga", "Se"], "cell": [[3.7268, 0.0, 0.0], [-1.8634, 3.227503, 0.0], [0.0, 0.0, 18.655148]], "positions": [[0.0, 2.151669, 7.0], [0.0, 0.0, 8.107574], [0.0, 0.0, 10.547574], [0.0, 2.151669, 11.655148]]}, "relaxed": {"symbols": ["Se", "Ga", "Ga", "Se"], "cell": [[3.751026, 0.0, 0.0], [-1.875513, 3.248484, 0.0], [0.0, 0.0, 18.760122]], "positions": [[-0.0, 2.165656, 7.0], [-0.0, 0.0, 8.164081], [-0.0, 0.0, 10.596041], [-0.0, 2.165656, 11.760122]]}}, "second": {"name": "SiH", "formula": "SiH", "structure_type": "a honeycomb capped on both sides", "edges_against_the_facing_vacuum_eV": {"r2SCAN": {"valence": -5.288, "conduction": -2.831}, "HSE06": {"valence": -5.566, "conduction": -2.642}, "HSE06_with_spin_orbit_shift": {"valence": -5.55, "conduction": -2.643}}, "edges_in_this_cell's_zone": ["Γ", "M"], "gap_eV": 2.907, "least_direct_gap_eV": 3.195, "vacuum_rise_from_far_to_facing_side_eV": -0.0, "before_relaxing": {"symbols": ["H", "Si", "Si", "H"], "cell": [[3.7074, 0.0, 0.0], [-1.8537, 3.210703, 0.0], [0.0, 0.0, 17.428893]], "positions": [[0.0, 0.0, 7.0], [0.0, 0.0, 8.42], [-0.0, 2.140468, 9.008893], [-0.0, 2.140468, 10.428893]]}, "relaxed": {"symbols": ["H", "Si", "Si", "H"], "cell": [[3.856507, 0.0, 0.0], [-1.928253, 3.339833, 0.0], [0.0, 0.0, 17.708693]], "positions": [[0.0, 0.0, 7.0], [0.0, 0.0, 8.491607], [0.0, 2.226555, 9.217086], [0.0, 2.226555, 10.708693]]}}, "alignment": "type II, with electrons in GaSe and holes in SiH, 2.21 eV apart", "barriers_from_first_into_second_eV": {"electron": 0.7, "hole": -0.776}, "stack": {"principal_strains": [[0.0142, 0.0142], [-0.0136, -0.0136]], "spacing_A": 2.757, "rigid_binding_meV_per_A2": 8.12, "rise_of_second_sheet_by_the_dipole_eV": -0.007, "before_relaxing": {"symbols": ["Se", "Ga", "Ga", "Se", "Se", "Ga", "Ga", "Se", "Se", "Ga", "Ga", "Se", "Se", "Ga", "Ga", "Se", "Se", "Ga", "Ga", "Se", "Se", "Ga", "Ga", "Se", "Se", "Ga", "Ga", "Se", "H", "Si", "Si", "H", "H", "Si", "Si", "H", "H", "Si", "Si", "H", "H", "Si", "Si", "H", "H", "Si", "Si", "H", "H", "Si", "Si", "H", "H", "Si", "Si", "H"], "cell": [[10.064788, 0.0, 0.0], [-5.032393, 8.716362, 0.0], [0.0, 0.0, 25.186815]], "positions": [[4.31348, 0.83013, 7.0], [6.470221, 1.245195, 8.164081], [6.470221, 1.245195, 10.596041], [4.31348, 0.83013, 11.760122], [3.594567, 4.565713, 7.0], [5.751308, 4.980778, 8.164081], [5.751308, 4.980778, 10.596041], [3.594567, 4.565713, 11.760122], [0.718914, 2.075324, 7.0], [2.875654, 2.490389, 8.164081], [2.875654, 2.490389, 10.596041], [0.718914, 2.075324, 11.760122], [2.875654, 8.301297, 7.0], [0.0, 0.0, 8.164081], [0.0, 0.0, 10.596041], [2.875654, 8.301297, 11.760122], [0.0, 5.810908, 7.0], [2.156741, 6.225973, 8.164081], [2.156741, 6.225973, 10.596041], [0.0, 5.810908, 11.760122], [7.189134, 3.320519, 7.0], [-0.718913, 3.735584, 8.164081], [-0.718913, 3.735584, 10.596041], [7.189134, 3.320519, 11.760122], [-3.594566, 7.056102, 7.0], [-1.437826, 7.471167, 8.164081], [-1.437826, 7.471167, 10.596041], [-3.594566, 7.056102, 11.760122], [1.747827, 7.641167, 18.186815], [1.747827, 7.641167, 16.695208], [2.466741, 5.565843, 15.969729], [2.466741, 5.565843, 14.478122], [4.623481, 5.150778, 18.186815], [4.623481, 5.150778, 16.695208], [5.342394, 3.075454, 15.969729], [5.342394, 3.075454, 14.478122], [7.499134, 2.660389, 18.186815], [7.499134, 2.660389, 16.695208], [8.218048, 0.585065, 15.969729], [8.218048, 0.585065, 14.478122], [-1.84674, 6.395973, 18.186815], [-1.84674, 6.395973, 16.695208], [-1.127826, 4.320649, 15.969729], [-1.127826, 4.320649, 14.478122], [1.028914, 3.905584, 18.186815], [1.028914, 3.905584, 16.695208], [1.747827, 1.83026, 15.969729], [1.747827, 1.83026, 14.478122], [3.904567, 1.415195, 18.186815], [3.904567, 1.415195, 16.695208], [-0.408913, 8.056233, 15.969729], [-0.408913, 8.056233, 14.478122], [0.31, 0.17, 18.186815], [0.31, 0.17, 16.695208], [6.061308, 6.811038, 15.969729], [6.061308, 6.811038, 14.478122]]}, "relaxed": {"symbols": ["Se", "Ga", "Ga", "Se", "Se", "Ga", "Ga", "Se", "Se", "Ga", "Ga", "Se", "Se", "Ga", "Ga", "Se", "Se", "Ga", "Ga", "Se", "Se", "Ga", "Ga", "Se", "Se", "Ga", "Ga", "Se", "H", "Si", "Si", "H", "H", "Si", "Si", "H", "H", "Si", "Si", "H", "H", "Si", "Si", "H", "H", "Si", "Si", "H", "H", "Si", "Si", "H", "H", "Si", "Si", "H"], "cell": [[10.064788, 0.0, 0.0], [-5.032393, 8.716362, 0.0], [0.0, 0.0, 25.21187]], "positions": [[4.314231, 0.829469, 7.000358], [6.470142, 1.248439, 8.141559], [6.467755, 1.24695, 10.583146], [4.310997, 0.833777, 11.726787], [3.593253, 4.565602, 7.0], [5.748552, 4.978703, 8.141136], [5.751447, 4.975754, 10.581148], [3.597167, 4.564539, 11.726063], [0.719265, 2.076574, 7.001413], [2.877918, 2.489125, 8.141354], [2.877449, 2.491772, 10.581982], [0.712018, 2.077187, 11.717919], [2.874136, 8.301295, 7.001717], [-0.000404, 0.000472, 8.13889], [-0.001728, 0.001665, 10.577685], [2.873565, 8.294193, 11.718032], [0.000129, 5.810899, 7.001817], [2.155403, 6.225232, 8.14204], [2.155418, 6.225483, 10.582091], [0.001703, 5.812148, 11.728867], [7.189914, 3.321489, 7.00017], [-0.718559, 3.737441, 8.142101], [-0.718753, 3.737423, 10.582622], [7.191543, 3.319817, 11.729194], [-3.594124, 7.055211, 7.002277], [-1.436104, 7.470171, 8.14167], [-1.434603, 7.470648, 10.581188], [-3.590146, 7.058858, 11.706518], [1.747771, 7.641719, 18.209963], [1.747794, 7.641797, 16.718254], [2.466092, 5.567454, 15.968633], [2.463913, 5.569114, 14.47614], [4.621741, 5.148918, 18.210943], [4.622855, 5.14996, 16.719744], [5.34128, 3.075385, 15.967289], [5.340653, 3.075023, 14.47423], [7.498237, 2.661767, 18.210172], [7.498497, 2.659766, 16.718681], [8.219366, 0.586623, 15.972449], [8.219999, 0.591354, 14.481271], [-1.845573, 6.395154, 18.21039], [-1.846096, 6.394881, 16.718337], [-1.12761, 4.318997, 15.966222], [-1.128026, 4.319271, 14.473898], [1.028588, 3.905964, 18.208582], [1.029081, 3.905983, 16.716607], [1.750003, 1.829879, 15.972553], [1.754109, 1.828684, 14.48124], [3.906169, 1.414661, 18.209519], [3.905218, 1.41452, 16.717631], [-0.4089, 8.054725, 15.969209], [-0.408237, 8.052863, 14.4767], [0.309929, 0.171064, 18.21187], [0.310827, 0.170538, 16.720986], [6.060082, 6.810465, 15.977557], [6.056918, 6.808545, 14.48836]]}}, "run_times": ["r²SCAN+rVV10 relaxation of a free sheet in VASP, on 9×9 k-points (4 atoms): 320 s on 16 vCPUs (AMD EPYC).", "r²SCAN and HSE06 bands of a free sheet in VASP, on 12×12 k-points, 2 runs (4 atoms): 108 to 232 s each on 16 vCPUs (AMD EPYC, Intel Xeon).", "r²SCAN bands of a free sheet with spin–orbit coupling in VASP, on 24×24 k-points, 2 runs (4 atoms): 93 to 278 s each on 16 vCPUs (AMD EPYC).", "r²SCAN+rVV10 relaxation of a free sheet in VASP, on 8×8 k-points (4 atoms): 206 s on 16 vCPUs (AMD EPYC).", "r²SCAN+rVV10 search for the stack's spacing in VASP, on 2×2 k-points (56 atoms): 801 s on 16 vCPUs (AMD EPYC).", "r²SCAN+rVV10 relaxation of the stack in VASP, on 2×2 k-points (56 atoms): 2,541 s on 16 vCPUs (AMD EPYC).", "r²SCAN+rVV10 energy and dipole of the stack in VASP, on 2×2 k-points (56 atoms): 879 s on 16 vCPUs (AMD EPYC).", "r²SCAN+rVV10 energy and dipole of the stack's lower sheet in VASP, on 2×2 k-points (28 atoms): 367 s on 16 vCPUs (AMD EPYC).", "r²SCAN+rVV10 energy and dipole of the stack's upper sheet in VASP, on 2×2 k-points (28 atoms): 186 s on 16 vCPUs (AMD EPYC)."]}